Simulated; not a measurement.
{"formula": "LaScAg2", "space_group": "P4/mmm", "property": "Bader charges", "method": {"name": "r²SCAN, with Bader's analysis of the density", "program": "our DFT code", "known_error": "In our tests on over 100 crystals, our DFT code's and VASP's mean charges of an element differed by 0.01 e in the median, and by about 0.3 e at most, in perchlorates, where our DFT code's match a calculation with all the electrons."}, "notes": ["A Bader charge is not an oxidation state: in a salt it's usually smaller, and in an alloy it also counts how the atoms share the space.", "Our own script averages the atoms' charges, and gives any maximum of the density on a bond between two like atoms of a non-metal or metalloid to those atoms.", "Electrons between the atoms, as in an electride, count as an atom's unless the density has a maximum there."], "values": {"mean_charges_e": {"La": 1.16, "Sc": 1.55, "Ag": -1.35}, "mean_basin_volumes_Å3": {"La": 24.9, "Sc": 12.2, "Ag": 28.1}}, "structure": {"cell": {"a": 3.497, "c": 7.619}, "sites": [["La", "1a", 0, 0, 0], ["Sc", "1b", 0, 0, 0.5], ["Ag", "2h", 0.5, 0.5, 0.2967]], "relaxed_in": "r²SCAN", "starting_structure": "a calculated one from the Alexandria database"}, "ground_state": {"method": "r²SCAN", "program": "our DFT code", "energy_above_hull_meV_per_atom": 19, "magnetic_order": "none"}, "run_times": {"this_property": ["Our DFT code, r²SCAN single point with Bader charges (4 atoms, 2,352 k-points): 21 s on 4 vCPUs (AMD EPYC)."]}}